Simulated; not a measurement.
{"formula": "VCr2B2", "space_group": "P4/mbm", "property": "plasma frequency and Fermi velocity", "method": {"name": "r²SCAN", "program": "The DFT code and BoltzTraP2 26.3.1", "known_error": "In our tests on 28 metals, its plasma frequencies missed the measured ones by 13% in the median and were mostly too high, most of all in the magnets Fe and FeSn, at 1.7 and 2.6 times the measured."}, "notes": ["BoltzTraP2 interpolated the bands from 224 irreducible k-points. The sums over the Fermi surface are at 300 K, without spin–orbit coupling. The plasma frequency is Drude's, unscreened. All electrons are taken to have one mean free path λ, which isn't calculated. Correlations that make electrons heavier are left out.", "The remaining notes are on the crystal's structure and ground state.", "r²SCAN puts the magnetic metals Cr, Fe and Co too low in energy beside many of their compounds, so one that has been made can seem unstable, most of all where that element is among its competing phases."], "structure": {"cell": {"a": 5.616, "c": 2.886}, "sites": [["V", "2a", 0, 0, 0], ["Cr", "4h", 0.1776, 0.6776, 0.5], ["B", "4g", 0.387, 0.887, 0]], "relaxed_in": "r²SCAN", "starting_structure": "a calculated one from the Open Quantum Materials Database"}, "values": {"plasma_frequency_eV": 4.33, "rms_fermi_velocity_1e5_m_per_s": 3.35, "resistivity_times_mean_free_path_1e-16_ohm_m2": 9.54, "lowest_plasma_frequency_eV": 4.15, "highest_plasma_frequency_eV": 4.41, "resistivity_times_mean_free_path_along_best_axis_1e-16_ohm_m2": 9.26, "resistivity_times_mean_free_path_along_worst_axis_1e-16_ohm_m2": 9.68}, "ground_state": {"method": "r²SCAN", "program": "dft", "energy_above_hull_meV_per_atom": 83, "magnetic_order": "none"}, "notes_on_the_results": {"notes": ["The plasma frequency is 4.41 eV in the ab plane and 4.15 along c, with a root mean square of 4.33. On their own k-mesh, these sums have 0.58 states per eV and atom at the Fermi level.", "The resistivity times λ is 9.68 × 10⁻¹⁶ Ω m² in the ab plane and 9.26 along c, with a harmonic mean of 9.54."]}, "run_times": {"this_property": ["r²SCAN single point with band energies (10 atoms, 450 k-points, bands at 90 k-points): 12 s on 4 vCPUs (AMD EPYC).", "r²SCAN single point with band energies, 2 runs (10 atoms, 450 k-points): 5 s (bands at 224 k-points) and 10 s (bands at 320 k-points) on 16 vCPUs (AMD EPYC).", "BoltzTraP2, band interpolation and Boltzmann transport, 2 runs (10 atoms, 7 bands): 4 s (224 irreducible k-points) and 5 s (90 irreducible k-points) on 4 vCPUs (AMD EPYC).", "Together these used 5.4 vCPU-minutes."]}}